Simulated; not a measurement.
{"formula": "BaMg2Ag4", "space_group": "I4/mmm", "property": "surface energy and work function", "of": {"face": "(1 1 0)", "terminations": ["Ag, with 2 Mg at 0.61 Å beneath it as cut", "BaAg2, with Ag at 1.99 Å beneath it as cut"]}, "method": {"name": "r²SCAN on a slab", "program": "dft", "known_error": "In our r²SCAN tests, work functions were 0.2 eV too low on average and up to 0.7 (37 faces of 16 crystals), and five elements' mean surface energies within 21% of measurement; compounds' are untested."}, "notes": ["The surface stress is rough: in our test on one face of a metal, it went from 0.8 to 1.9 N/m with the mesh and the thickness.", "The slab's two sides differ, so its energy and stress are their means, and any pair of numbers is in the order of the terminations.", "The slab is bare and stoichiometric. A learned potential (PET-OMat) chose its cut and starting positions, from which r²SCAN relaxed it, with its middle held. A reconstruction may have been missed, and no other thickness was tried."], "structure": {"cell": {"a": 7.353, "c": 5.805}, "sites": [["Ba", "2a", 0, 0, 0], ["Mg", "4d", 0, 0.5, 0.25], ["Ag", "8h", 0.3089, 0.3089, 0]], "relaxed_in": "r²SCAN", "starting_structure": "a calculated one from the Alexandria database", "slab": {"atoms": 21, "thickness_A": 15.6, "surface_cell": {"a": 5.8, "b": 5.95, "gamma": 60.8}}}, "values": {"mean_surface_energy_J_per_m2": 0.71, "work_function_eV": [3.92, 2.59], "mean_tensile_surface_stress_averaged_over_directions_N_per_m": 0.8, "outer_atoms_move_out_from_slab_middle_A": [{"Ag": -0.1}, {"Ba": 0.26, "Ag": -0.21}]}, "ground_state": {"method": "r²SCAN", "program": "dft", "energy_above_hull_meV_per_atom": 38, "magnetic_order": "none"}, "notes_on_the_results": {"notes": ["The cut breaks 13.3 Mg–Ag (3.04 Å), 9.9 Ba–Ag (3.21 to 3.52 Å) and 6.6 Ag–Ag (2.81 Å) bonds per nm², for the two new faces together."]}, "run_times": {"this_property": ["The learned potential PET-OMat, first guess at the structure, which DFT may not use (7 atoms): 8 s on 4 vCPUs (AMD EPYC).", "The learned potential PET-OMat, screening and relaxations of candidate slabs, 3 runs (at most 112 atoms): from 42 s (1 face) to 3.7 min (12 faces) on 16 vCPUs, summing to 5.1 min.", "r²SCAN relaxation in a fixed cell, 4 runs (cell with vacuum, 4 steps): from 23 s (28 atoms, 35 k-points) to 82 s (21 atoms, 49 k-points) on 16 vCPUs, summing to 3.3 min.", "r²SCAN single point, 5 runs: from 27 s (28 atoms, 80 k-points, cell with vacuum) to 99 s (21 atoms, 100 k-points, cell with vacuum) on 16 vCPUs, summing to 5.2 min.", "r²SCAN single point, 3 runs (7 atoms): from 49 s (1,300 k-points) to 94 s (1,440 k-points) on 4 vCPUs (AMD EPYC), summing to 3.4 min.", "Together these used 3.9 vCPU-hours.", "These runs were for 4 cuts of its faces together."]}}